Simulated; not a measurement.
{"title": "Selective deposition: binding and first reactions of SiMe₃(NMe₂) [(dimethylamino)trimethylsilane] on α-cristobalite SiO₂(101) with 4.9 Si–H per nm²", "notation": "A star marks what is bound to the surface. Me is methyl and NMe₂ is dimethylamido.", "series": [{"series": "Selective deposition: SiMe₃(NMe₂) [(dimethylamino)trimethylsilane] on each surface", "what_changes": "the surface"}, {"series": "Selective deposition: each inhibitor on α-cristobalite SiO₂(101) with 4.9 Si–H per nm²", "what_changes": "the inhibitor"}], "method": {"slab": "The slab was cut from the bulk crystal, with two sheets of tetrahedra. Its lowest layers are held at the bulk's places, and their cut bonds are capped with H. Its top was annealed with the learned potential PET-MAD-S 1.6, and r²SCAN+rVV10 then chose among several forms. For this record DFT relaxed all but the 40 held atoms of the slab's 104 (Si₃₂H₁₆O₅₆), in a periodic cell of 12.86 by 12.86 Å at 99° (1.63 nm²) that is 27.5 Å high.", "dft": "Plane-wave PAW DFT, with a cutoff of 540 eV (around which the plane waves fade out), the Γ point alone, Gaussian smearing of 0.01 eV and a dipole correction. Each gas is one molecule in a box, at the same cutoff. Structures were converged on r²SCAN+rVV10's own forces, to 0.03 eV/Å unless a doubt says otherwise, by our optimiser, in which a learned potential only chooses the next point. Each energy is then a single point with a search for lower electronic states, magnetic ones included. The values in HSE06-D3(BJ), optB88-vdW, rev-vdW-DF2 and ωB97M-V are such single points on r²SCAN+rVV10's structures, and not those methods' own minima or saddles.", "search_for_poses": "Poses of the whole molecule were proposed by the learned potential PET-MAD-S 1.6.0 and another learned potential, from 240 starts and by brief heating. DFT relaxed 6 of the lowest. The bound state is the lowest that stayed whole, of those and of the reactions' own starts, and a lower one may exist.", "search_for_reactions": "The sorts of reaction were chosen by rule, from the molecule's groups and the face's sites. Each was searched with the potential PET-MAD (PET-MAD-S 1.6, learned from r²SCAN without spin), with D3(BJ) added, from many docked starts at a few sites of each kind and from the lowest poses, by climbing from half-made bonds and by driving them. A second search with a learned potential proposed further paths. DFT followed the likeliest paths of the likeliest sorts, going by their tops and by how firmly their products are held. A product is its own path's, and a lower one may lie at another site. A saddle has a negative curvature in DFT, and was followed down on both sides. No barrier was searched for between the gas, the bound state and a path's own start. A lower path, or another reaction altogether, may exist.", "warnings": "The optimiser's points go through the program's interface for dynamics, which can warn of a trajectory's energy whenever the search jumps to an unrelated structure. A real change of electronic state at a given structure shows against its single point, and is then listed as a doubt.", "states": "All of these are r²SCAN+rVV10's, unless a key names another method. An atom's number is its place in the cell, and a bonded neighbour is any atom within about 1.3 times the sum of the covalent radii, which at a saddle can be a mere contact. Energies count from the surface before the step, with any arriving gas far away. An imaginary wavenumber is from DFT's curvature along a direction that the optimiser's model gave, so its size is a lower limit. A slab's gap and edges are those of the whole thin slab at its k-points, surface states and underside included, so they aren't the material's own. Where a molecule has no bound empty level, its LUMO is a state of its box. The dipole is the whole cell's, and is positive where its positive end is on top. Lists of vibrations hold the other atoms still, and so can give a smaller imaginary one. Positions are those of the molecule and the atoms that hold it, with the vacuum along +z."}, "known_errors": ["This method's transition states missed our check against measurements: r²SCAN+rVV10 put 18 of 19, mostly of small molecules on silicon and metals, lower against the gas than experiments do, and was off by 0.38 eV on average (76% of their mean size, or 3.7 decades in a rate at 250 °C), and rev-vdW-DF2 by 0.30 eV (59%). A second check judged r²SCAN+rVV10's mean errors by pass marks that we fixed beforehand. Its measurements are mostly of small molecules, and its desorptions mostly of weakly bound ones, near 200 K. The 55 free-energy barriers to desorption from metals were 22% off, mostly too high, which passes, but is no better than guessing one value for all (rev-vdW-DF2 was 30% off, mostly too low, and misses). Without Au and Ag r²SCAN+rVV10's error is 32%, which would miss. The 31 on bare oxides and graphite were 18% off, which passes (rev-vdW-DF2 was 29% off, and misses). The 20 prefactors of desorption were 1.5 decades off, mostly too high, which only just passes, but is no better than guessing one value for all. The 16 free-energy barriers to a first reaction on metals were 26% off, mostly too low, which misses (rev-vdW-DF2 was 26% off, mostly too low, and misses). The 14 free-energy barriers to a layer's decomposition on metals were 51% off, mostly too high, which misses, and is no better than guessing one value for all (rev-vdW-DF2 was 50% off, and misses). The worst was four times too high, in a perfect layer that left its fragments no free site, and 3 more layers gave no value. The 10 chances that a precursor reacts at a collision were 4.2 decades off, too high in 8, which misses, and is no better than guessing one value for all (rev-vdW-DF2 was 4.0 decades off, too high in 8, and misses). About half of those references are our estimates from the dose that saturates a face, whereas the calculation is for its best site. The 12 chances that H₂ or CH₄ reacts at a collision with a metal were 1.6 decades off, too high in 12, which passes (rev-vdW-DF2 was 1.0 decades off, too high in 10, and passes). The 43 full layers' densities were 27% off, which misses. On metals the outcome was right for 42 of 43 molecules that react on heating, and 18 of 27 that leave whole, which misses. Another 5 of its slowest cases hadn't ended. No rate was checked for a precursor of Mo, Ru or Hf, on a native oxide, or for any precursor on a layer.", "In r²SCAN+rVV10, 39 bound states moved by 0.02 eV on average (1% of the binding), and by 0.2 eV at most. The tops of 34 fastest reactions moved by 0.11 eV (11% of the barrier): four were lower by 0.1 to 0.5 eV, and three were higher, the worst by 0.8 and 1.2 eV. Once a slower reaction's top fell by 0.5 eV, which made it the fastest. Both searches share their potentials and their rules for sites, so they can miss the same path.", "Outside the rates, energies are electronic ones, extrapolated to no smearing, with no zero-point, thermal or entropy terms and no spin–orbit coupling. They hold for this slab and coverage, and the slab's size wasn't varied for this case.", "The face is one ideal slab, without steps, defects or impurities other than any that its description names, and it carries one such molecule in each cell.", "These are calculated steps on ideal slabs, and no forecast of whether or where a film grows, even where the methods agree. A rule that we built on such steps called 22 of 50 published cases of selective deposition rightly (44%), where always saying “no selectivity” gets 25."], "binding": {"value": {"quantity": "adsorption energy, which is negative where it binds. With its sign turned it's the barrier to desorption, if none lies in the way of adsorption", "eV": {"r²SCAN+rVV10": -0.43, "HSE06-D3(BJ)": -0.52, "optB88-vdW": -0.58, "rev-vdW-DF2": -0.38, "ωB97M-V": -0.49}, "agreement": "The slab's 5 methods with dispersion agree on the sign, and span 0.20 eV, or 47% of r²SCAN+rVV10's value."}, "relaxed_poses_above_the_lowest_in_r²SCAN+rVV10_eV": "0.00, 0.00, 0.00, 0.01, 0.01, 0.01. These are the relaxations' own energies, before any search for a lower magnetic state.", "held_by": "no bond or hydrogen bond, going by distances", "shortest_distances_Å": {"its H to the face's Si": 3.12}, "states": {"the surface alone": {"bonded_neighbours_Å": {"Si75": "H99 1.47, O72 1.62, O66 1.62, O51 1.62", "Si81": "H101 1.47, O85 1.62, O78 1.62, O57 1.62"}, "bader_charges_e": {"Si75": 3.24, "Si81": 3.24}, "gap_eV": {"r²SCAN+rVV10": 7.39, "HSE06-D3(BJ)": 8.55}, "band_edges_from_the_vacuum_eV": {"r²SCAN+rVV10": {"highest_filled": -8.14, "lowest_empty": -0.74}, "HSE06-D3(BJ)": {"highest_filled": -8.93, "lowest_empty": -0.38}}, "dipole_e_Å": 0.07}, "the free molecule": {"bonded_neighbours_Å": {"Si105": "N119 1.73, C106 1.87, C110 1.87, C114 1.88", "H124": "C120 1.09", "H126": "C120 1.10"}, "bader_charges_e": {"Si105": 3.02, "H124": -0.01, "H126": -0.01}, "homo_lumo_gap_eV": {"r²SCAN+rVV10": 4.76, "HSE06-D3(BJ)": 5.12}}, "the bound molecule": {"bonded_neighbours_Å": {"Si75": "H99 1.47, O72 1.62, O66 1.62, O51 1.62", "Si81": "H101 1.46, O85 1.62, O78 1.62, O57 1.63", "Si105": "N119 1.73, C114 1.87, C110 1.87, C106 1.88", "H124": "C120 1.09", "H126": "C120 1.10"}, "bader_charges_e": {"Si75": 3.24, "Si81": 3.24, "Si105": 3.02, "H124": -0.01, "H126": -0.01, "sum over the atoms from the gas": 0.0}, "gap_eV": {"r²SCAN+rVV10": 4.21, "HSE06-D3(BJ)": 4.97}, "dipole_e_Å": 0.1}}, "vibrations": {"method": "r²SCAN+rVV10, harmonic, with imaginary wavenumbers written as negative", "moving_atoms": "C5H15NSi", "zero_point_energy_less_the_reactants_eV": 0.02, "wavenumbers_per_cm": [3111, 3109, 3101, 3096, 3095, 3092, 3085, 3071, 3020, 3013, 3010, 2990, 2975, 2936, 2929, 1523, 1500, 1476, 1469, 1468, 1463, 1454, 1452, 1447, 1445, 1440, 1435, 1313, 1272, 1265, 1261, 1202, 1162, 1117, 1088, 1010, 864, 851, 842, 763, 750, 684, 674, 674, 659, 578, 364, 331, 293, 244, 232, 229, 218, 211, 198, 181, 170, 152, 125, 78, 67, 56, 46, 37, 21, 9]}, "positions_Å": "O51 7.28 17.99 11.31; O57 5.33 11.07 11.70; O66 5.18 16.48 11.92; O72 7.59 15.53 12.24; Si75 6.69 16.88 12.34; O78 3.83 13.08 12.41; Si81 5.16 12.24 12.82; O85 6.44 13.22 12.83; H99 6.76 17.41 13.71; H101 4.98 11.64 14.14; Si105 7.02 13.50 16.50; C106 7.15 13.44 18.37; H107 6.53 12.64 18.79; H108 8.18 13.25 18.69; H109 6.82 14.38 18.82; C110 7.65 11.87 15.84; H111 8.65 11.64 16.24; H112 7.73 11.89 14.75; H113 7.00 11.04 16.10; C114 8.08 14.90 15.86; H115 8.06 14.97 14.77; H116 9.12 14.72 16.15; H117 7.79 15.86 16.27; C118 4.31 12.97 16.57; N119 5.38 13.78 16.01; C120 4.89 14.97 15.36; H121 4.71 12.06 17.01; H122 3.60 12.68 15.79; H123 3.75 13.51 17.34; H124 5.72 15.57 14.99; H125 4.29 15.60 16.04; H126 4.25 14.72 14.50"}, "reactions": [{"sort": "a swap of its NMe₂ for the hydrogen of the face's Si–H", "equation": "Si–H* + SiMe₃(NMe₂) → Si–NMe₂* + SiHMe₃", "reacting_bonds": {"where_the_path's_search_began": "at a SiH bonded to three O", "bonds_to_form": ["Si81–N119", "Si105–H101"], "bonds_to_break": ["Si81–H101"], "bonds_free_to_break_or_stay": ["Si105–N119"]}, "outcome": "One saddle was found on the path.", "clusters": "A value “on a cluster” is the slab's in ωB97M-V, plus the named method's less ωB97M-V's on C5H19NO3Si2, which is cut from each structure around the reacting atoms, with H on its 3 cut bonds. A gas is its own cluster. Those runs are the DFT code's, all-electron and scalar-relativistic, with the functionals in x2c-TZVPPall with added diffuse functions, and with no counterpoise correction. CCSD(T) is on restricted Hartree–Fock orbitals, with a frozen core and frozen natural orbitals, in x2c-TZVPPall, and MP2 adds the step to x2c-QZVPPall with diffuse functions, without extrapolating. Whatever the cluster leaves out, such as most of a molecule's binding by dispersion, stays the hybrid's. As a test of the cut, the change from r²SCAN+rVV10 to ωB97M-V in the barrier differs by 0.03 eV between cluster and slab, or 2% of that value.", "values": [{"quantity": "barrier, from the bound molecule to the highest saddle", "eV": {"r²SCAN+rVV10": 1.41, "HSE06-D3(BJ)": 1.44, "optB88-vdW": 1.5, "rev-vdW-DF2": 1.46, "ωB97M-V": 1.49}, "agreement": "The slab's 5 methods with dispersion span 0.09 eV, or 6% of r²SCAN+rVV10's value."}, {"quantity": "energy of the highest saddle, from the reactants apart", "eV": {"r²SCAN+rVV10": 0.98, "CCSD(T) on a cluster": 1.05, "HSE06-D3(BJ)": 0.91, "optB88-vdW": 0.92, "rev-vdW-DF2": 1.08, "ωB97M-V": 1.0}, "agreement": "The slab's 5 methods with dispersion agree on the sign, and span 0.17 eV, or 17% of r²SCAN+rVV10's value."}, {"quantity": "reaction energy with all the products on the surface, from the reactants apart", "eV": {"r²SCAN+rVV10": -0.62, "CCSD(T) on a cluster": -0.69, "HSE06-D3(BJ)": -0.77, "optB88-vdW": -0.77, "rev-vdW-DF2": -0.56, "ωB97M-V": -0.7}, "agreement": "The slab's 5 methods with dispersion agree on the sign, and span 0.21 eV, or 34% of r²SCAN+rVV10's value."}, {"quantity": "reaction energy with the by-product in the gas, from the reactants apart", "eV": {"r²SCAN+rVV10": -0.3, "CCSD(T) on a cluster": -0.32, "HSE06-D3(BJ)": -0.35, "optB88-vdW": -0.31, "rev-vdW-DF2": -0.26, "ωB97M-V": -0.32}, "agreement": "The slab's 5 methods with dispersion agree on the sign, and span 0.09 eV, or 30% of r²SCAN+rVV10's value."}, {"quantity": "desorption energy of the by-product, which includes the surface's relaxation afterwards, with no barrier searched for", "eV": {"r²SCAN+rVV10": 0.32, "CCSD(T) on a cluster": 0.37, "HSE06-D3(BJ)": 0.42, "optB88-vdW": 0.45, "rev-vdW-DF2": 0.3, "ωB97M-V": 0.37}, "agreement": "The slab's 5 methods with dispersion agree on the sign, and span 0.15 eV, or 47% of r²SCAN+rVV10's value."}], "states": [{"state": "the path's start", "is": "a minimum", "energy_eV": -0.42, "lengths_Å": {"Si81–N119": 3.33, "Si105–H101": 3.38, "Si81–H101": 1.46, "Si105–N119": 1.74}, "bonded_neighbours_Å": {"Si81": "H101 1.46, O85 1.62, O78 1.63, O57 1.63", "H101": "Si81 1.46", "Si105": "N119 1.74, C114 1.87, C106 1.87, C110 1.88", "N119": "C118 1.45, C120 1.45, Si105 1.74"}, "bader_charges_e": {"Si81": 3.24, "H101": -0.7, "Si105": 3.01, "N119": -1.51, "sum over the atoms from the gas": 0.01}, "gap_eV": {"r²SCAN+rVV10": 4.38, "HSE06-D3(BJ)": 5.08}, "dipole_e_Å": 0.16}, {"state": "the saddle", "is": "a saddle", "energy_eV": 0.98, "lengths_Å": {"Si81–N119": 1.82, "Si105–H101": 1.63, "Si81–H101": 1.79, "Si105–N119": 2.15}, "angles_deg": {"H101–Si81–N119": 73, "Si105–N119–Si81": 92, "Si81–H101–Si105": 113, "N119–Si105–H101": 68}, "imaginary_wavenumber_per_cm": 124, "bonded_neighbours_Å": {"Si81": "O85 1.63, O57 1.64, O78 1.66, H101 1.79, N119 1.82", "H101": "Si105 1.63, Si81 1.79", "Si105": "H101 1.63, C114 1.88, C106 1.89, C110 1.90, N119 2.15", "N119": "C120 1.47, C118 1.48, Si81 1.82, Si105 2.15"}, "bader_charges_e": {"Si81": 3.28, "H101": -0.73, "Si105": 2.91, "N119": -1.52}, "gap_eV": {"r²SCAN+rVV10": 5.19, "HSE06-D3(BJ)": 5.66}, "dipole_e_Å": 0.34}, {"state": "the path's end", "is": "a minimum", "energy_eV": -0.62, "lengths_Å": {"Si81–N119": 1.69, "Si105–H101": 1.49, "Si81–H101": 4.23, "Si105–N119": 5.09}, "bonded_neighbours_Å": {"Si81": "O78 1.62, O85 1.63, O57 1.63, N119 1.69", "H101": "Si105 1.49", "Si105": "H101 1.49, C106 1.87, C110 1.87, C114 1.87", "N119": "C120 1.45, C118 1.45, Si81 1.69"}, "bader_charges_e": {"Si81": 3.33, "H101": -0.71, "Si105": 2.9, "N119": -1.57}, "gap_eV": {"r²SCAN+rVV10": 5.04, "HSE06-D3(BJ)": 5.65}, "dipole_e_Å": 0.32}, {"state": "the surface after the step", "is": "a minimum", "lengths_Å": {"Si81–N119": 1.69}, "bonded_neighbours_Å": {"Si81": "O78 1.62, O57 1.63, O85 1.63, N119 1.69", "N119": "C118 1.45, C120 1.45, Si81 1.69"}, "bader_charges_e": {"Si81": 3.33, "N119": -1.56}, "gap_eV": {"r²SCAN+rVV10": 5.05, "HSE06-D3(BJ)": 5.86}, "band_edges_from_the_vacuum_eV": {"r²SCAN+rVV10": {"highest_filled": -5.61, "lowest_empty": -0.57}, "HSE06-D3(BJ)": {"highest_filled": -6.31, "lowest_empty": -0.46}}, "dipole_e_Å": 0.26}, {"state": "the leaving gas", "is": "a molecule of SiC₃H₁₀", "lengths_Å": {"Si105–H101": 1.49}, "bonded_neighbours_Å": {"H101": "Si105 1.49", "Si105": "H101 1.49, C110 1.87, C114 1.87, C106 1.87"}, "bader_charges_e": {"H101": -0.72, "Si105": 2.9}, "homo_lumo_gap_eV": {"r²SCAN+rVV10": 7.37, "HSE06-D3(BJ)": 7.67}}], "vibrations_at_its_top": {"method": "r²SCAN+rVV10, harmonic, with imaginary wavenumbers written as negative", "moving_atoms": "C5H16NSi2", "zero_point_energy_less_the_reactants_eV": 0.08, "wavenumbers_per_cm": [3124, 3123, 3118, 3114, 3103, 3097, 3094, 3093, 3091, 3085, 3027, 3021, 3019, 3014, 3008, 1643, 1514, 1493, 1492, 1474, 1469, 1464, 1459, 1450, 1449, 1445, 1436, 1423, 1413, 1272, 1260, 1254, 1250, 1181, 1132, 1105, 1049, 1001, 915, 863, 843, 832, 758, 748, 684, 677, 669, 658, 639, 625, 564, 452, 435, 342, 331, 314, 290, 259, 255, 247, 235, 231, 201, 194, 175, 148, 144, 107, 78, 48, 30, -95]}, "positions_Å": {"the saddle": "O57 5.40 10.95 11.91; O78 4.01 12.97 12.37; Si81 5.33 12.18 13.00; O85 6.49 13.31 12.88; H101 6.52 11.21 13.92; Si105 6.72 11.73 15.46; C106 8.51 12.21 15.06; H107 8.56 13.27 14.81; H108 9.13 12.06 15.94; H109 8.94 11.65 14.23; C110 6.42 12.97 16.86; H111 7.28 12.93 17.53; H112 5.53 12.75 17.46; H113 6.33 14.00 16.51; C114 6.69 10.05 16.30; H115 5.80 9.87 16.89; H116 7.54 10.02 16.99; H117 6.81 9.22 15.60; C118 4.00 10.85 14.97; N119 4.73 12.11 14.72; C120 3.90 13.24 15.16; H121 4.59 10.00 14.63; H122 3.04 10.85 14.45; H123 3.81 10.75 16.04; H124 4.39 14.19 14.90; H125 3.77 13.20 16.24; H126 2.92 13.21 14.68", "the surface after the step": "O57 5.37 11.03 11.81; O78 3.93 13.18 12.35; Si81 5.16 12.26 12.86; O85 6.51 13.17 12.85; C118 5.54 10.67 15.07; N119 4.75 11.68 14.40; C120 3.95 12.46 15.32; H121 6.15 10.11 14.36; H122 4.89 9.96 15.59; H123 6.21 11.11 15.82; H124 3.37 13.22 14.79; H125 4.57 12.97 16.08; H126 3.24 11.81 15.85"}}, {"sort": "scission of its Si–NMe₂ bond", "equation": "SiMe₃(NMe₂) → SiMe₃* + NMe₂*, opening one of the face's Si–O bonds", "reacting_bonds": {"where_the_path's_search_began": "with the molecule's Si brought to an O atom bonded to two Si, and its N to a SiH bonded to three O, across the bond between those", "bonds_to_form": ["Si105–O87", "N119–Si83"], "bonds_to_break": ["Si105–N119", "O87–Si83"]}, "outcome": "One saddle was found on the path.", "values": [{"quantity": "barrier, from the bound molecule to the highest saddle", "eV": {"r²SCAN+rVV10": 1.74, "HSE06-D3(BJ)": 1.82, "optB88-vdW": 1.81, "rev-vdW-DF2": 1.8, "ωB97M-V": 1.7}, "agreement": "The slab's 5 methods with dispersion span 0.12 eV, or 7% of r²SCAN+rVV10's value."}, {"quantity": "energy of the highest saddle, from the reactants apart", "eV": {"r²SCAN+rVV10": 1.32, "HSE06-D3(BJ)": 1.3, "optB88-vdW": 1.23, "rev-vdW-DF2": 1.41, "ωB97M-V": 1.21}, "agreement": "The slab's 5 methods with dispersion agree on the sign, and span 0.20 eV, or 15% of r²SCAN+rVV10's value."}, {"quantity": "reaction energy with all the products on the surface, from the reactants apart", "eV": {"r²SCAN+rVV10": 0.8, "HSE06-D3(BJ)": 0.72, "optB88-vdW": 0.7, "rev-vdW-DF2": 0.95, "ωB97M-V": 0.68}, "agreement": "The slab's 5 methods with dispersion agree on the sign, and span 0.27 eV, or 34% of r²SCAN+rVV10's value."}], "states": [{"state": "the saddle", "is": "a saddle", "energy_eV": 1.32, "lengths_Å": {"Si105–O87": 1.85, "N119–Si83": 1.8, "Si105–N119": 2.13, "O87–Si83": 2.2}, "angles_deg": {"N119–Si105–O87": 74, "Si83–O87–Si105": 102, "Si105–N119–Si83": 107, "O87–Si83–N119": 73}, "imaginary_wavenumber_per_cm": 121, "bonded_neighbours_Å": {"Si83": "H103 1.49, O59 1.62, O77 1.63, O87 2.20, N119 1.80", "O87": "Si63 1.64, Si105 1.85, Si83 2.20", "Si105": "O87 1.85, C114 1.87, C110 1.91, C106 1.92, N119 2.13", "N119": "C120 1.48, C118 1.48, Si83 1.80, Si105 2.13"}, "bader_charges_e": {"Si83": 3.21, "O87": -1.66, "Si105": 3.0, "N119": -1.52, "sum over the atoms from the gas": 0.05}, "gap_eV": {"r²SCAN+rVV10": 5.54, "HSE06-D3(BJ)": 6.0}, "dipole_e_Å": 0.4}, {"state": "the path's end", "is": "a minimum", "energy_eV": 0.8, "lengths_Å": {"Si105–O87": 1.68, "N119–Si83": 1.72, "Si105–N119": 3.18, "O87–Si83": 3.15}, "bonded_neighbours_Å": {"Si83": "H103 1.46, O59 1.62, O77 1.63, N119 1.72", "O87": "Si63 1.61, Si105 1.68", "Si105": "O87 1.68, C106 1.87, C114 1.87, C110 1.88", "N119": "C120 1.47, C118 1.47, Si83 1.72"}, "bader_charges_e": {"Si83": 3.2, "O87": -1.69, "Si105": 3.04, "N119": -1.48, "sum over the atoms from the gas": 0.07}, "gap_eV": {"r²SCAN+rVV10": 5.21, "HSE06-D3(BJ)": 5.81}, "dipole_e_Å": 0.4}]}, {"sort": "exchange of its NMe₂ with the face's Si–H", "equation": "Si–H* + SiMe₃(NMe₂) → Si–SiMe₃* + HNMe₂", "reacting_bonds": {"where_the_path's_search_began": "at a SiH bonded to three O, with that group's own hydrogen", "bonds_to_form": ["H99–N119", "Si105–Si75"], "bonds_to_break": ["Si75–H99"], "bonds_free_to_break_or_stay": ["Si105–N119"]}, "outcome": "One saddle was found on the path.", "values": [{"quantity": "barrier, from the bound molecule to the highest saddle", "eV": {"r²SCAN+rVV10": 1.93, "HSE06-D3(BJ)": 1.88, "optB88-vdW": 1.81, "rev-vdW-DF2": 1.75, "ωB97M-V": 1.89}, "agreement": "The slab's 5 methods with dispersion span 0.18 eV, or 9% of r²SCAN+rVV10's value."}, {"quantity": "energy of the highest saddle, from the reactants apart", "eV": {"r²SCAN+rVV10": 1.5, "HSE06-D3(BJ)": 1.35, "optB88-vdW": 1.22, "rev-vdW-DF2": 1.37, "ωB97M-V": 1.4}, "agreement": "The slab's 5 methods with dispersion agree on the sign, and span 0.28 eV, or 19% of r²SCAN+rVV10's value."}, {"quantity": "reaction energy with all the products on the surface, from the reactants apart", "eV": {"r²SCAN+rVV10": 0.34, "HSE06-D3(BJ)": 0.06, "optB88-vdW": 0.13, "rev-vdW-DF2": 0.28, "ωB97M-V": 0.34}, "agreement": "The slab's 5 methods with dispersion agree on the sign, and span 0.28 eV, or 82% of r²SCAN+rVV10's value."}, {"quantity": "reaction energy with the by-product in the gas, from the reactants apart", "eV": {"r²SCAN+rVV10": 0.52, "HSE06-D3(BJ)": 0.28, "optB88-vdW": 0.38, "rev-vdW-DF2": 0.46, "ωB97M-V": 0.54}, "agreement": "The slab's 5 methods with dispersion agree on the sign, and span 0.26 eV, or 50% of r²SCAN+rVV10's value."}, {"quantity": "desorption energy of the by-product, which includes the surface's relaxation afterwards, with no barrier searched for", "eV": {"r²SCAN+rVV10": 0.18, "HSE06-D3(BJ)": 0.22, "optB88-vdW": 0.25, "rev-vdW-DF2": 0.17, "ωB97M-V": 0.2}, "agreement": "The slab's 5 methods with dispersion agree on the sign, and span 0.08 eV, or 44% of r²SCAN+rVV10's value."}], "states": [{"state": "the saddle", "is": "a saddle", "energy_eV": 1.5, "lengths_Å": {"H99–N119": 1.03, "Si105–Si75": 3.11, "Si75–H99": 2.42, "Si105–N119": 1.93}, "angles_deg": {"Si75–H99–N119": 131, "Si105–N119–H99": 104, "H99–Si75–Si105": 50, "N119–Si105–Si75": 74}, "imaginary_wavenumber_per_cm": 40, "bonded_neighbours_Å": {"Si75": "O72 1.68, O51 1.68, O66 1.72", "H99": "N119 1.03", "Si105": "C114 1.87, C110 1.87, C106 1.90, N119 1.93", "N119": "H99 1.03, C118 1.48, C120 1.49, Si105 1.93"}, "bader_charges_e": {"Si75": 1.94, "H99": 0.43, "Si105": 2.85, "N119": -1.3}, "gap_eV": {"r²SCAN+rVV10": 3.79, "HSE06-D3(BJ)": 3.91}, "dipole_e_Å": 0.83}, {"state": "the path's end", "is": "a minimum", "energy_eV": 0.34, "lengths_Å": {"H99–N119": 1.01, "Si105–Si75": 2.35, "Si75–H99": 5.62, "Si105–N119": 5.33}, "bonded_neighbours_Å": {"Si75": "O51 1.63, O72 1.64, O66 1.64, Si105 2.35", "H99": "N119 1.01", "Si105": "C114 1.87, C110 1.88, C106 1.88, Si75 2.35", "N119": "H99 1.01, C120 1.45, C118 1.45"}, "bader_charges_e": {"Si75": 2.03, "H99": 0.34, "Si105": 2.66, "N119": -1.04}, "gap_eV": {"r²SCAN+rVV10": 4.57, "HSE06-D3(BJ)": 5.41}, "dipole_e_Å": 0.1}, {"state": "the surface after the step", "is": "a minimum", "lengths_Å": {"Si105–Si75": 2.35}, "bonded_neighbours_Å": {"Si75": "O51 1.63, O72 1.64, O66 1.64, Si105 2.35", "Si105": "C114 1.87, C106 1.88, C110 1.88, Si75 2.35"}, "bader_charges_e": {"Si75": 2.04, "Si105": 2.65}, "gap_eV": {"r²SCAN+rVV10": 6.01, "HSE06-D3(BJ)": 6.65}, "band_edges_from_the_vacuum_eV": {"r²SCAN+rVV10": {"highest_filled": -6.58, "lowest_empty": -0.56}, "HSE06-D3(BJ)": {"highest_filled": -7.12, "lowest_empty": -0.47}}, "dipole_e_Å": 0.25}]}], "rates": {"about": "Rates are by transition-state theory, from each named method's energies on r²SCAN+rVV10's structures, with a value for each temperature. The spread is the range of the methods' logarithms. rev-vdW-DF2 and optB88-vdW are close kin, so their agreement shows little. Gases are ideal, with their translation, rigid rotation, symmetry number and spin. Calculated vibrations are r²SCAN+rVV10's harmonic ones, of the whole molecule and of the surface's light atoms that it engages. A small imaginary one counts as real, and any under 50 cm⁻¹ is raised to that. Estimated vibrations come from a rule of ours, which turns a gas's rigid motions into soft vibrations and is fitted to calculated ones, so their prefactors are only typical ones. On 919 calculated states, most of them outside that fit, it misses the free energy's thermal part by 12% on average (about 13-fold in a rate at 280 °C), and by far more with bulky ligands, so it's shifted to match a like calculated state where there is one. Every site is taken to cover 0.2 nm², to match the calculated one, to ignore its neighbours and to trap each molecule that strikes it while it's empty. Desorption follows from that by detailed balance. “At once” marks a constant over kT/h, about 10¹³ s⁻¹, where this theory fails and no spread is given. A reaction's rate is how fast an unreacted site is converted for good, if that were its only reaction. A product can fall back until its by-product leaves, or until a further step uses it up, which is assumed to take a second. Only the time that a site spends unreacted is counted, so a rate can exceed that step's. The rate includes the wait for a molecule, so it can't exceed the collisions, and methods that all reach that limit may still differ on the barrier. Tunnelling, other conformers and a weakly bound molecule's free gliding are left out, so the spread isn't the whole error. These are single steps on an ideal face, and not rates of growth.", "celsius": [150, 250, 350, 450], "gas_pressure_Pa": 10, "log10_collisions_with_a_site_per_second": [4.4, 4.3, 4.3, 4.3], "the_whole_molecule": {"vibrations": "calculated", "entropy_of_adsorption_J_per_mol_K_at_250_C_and_1_bar": -170, "desorption": {"log10_rate_constant_per_second": {"r²SCAN+rVV10": ["at once", "at once", "at once", "at once"], "rev-vdW-DF2": ["at once", "at once", "at once", "at once"], "optB88-vdW": [11.3, 12.4, "at once", "at once"], "HSE06-D3(BJ)": [12.0, 13.0, "at once", "at once"], "ωB97M-V": [12.4, "at once", "at once", "at once"]}}, "log10_share_of_sites_taken_if_it_did_not_react": {"r²SCAN+rVV10": [-8.8, -9.6, -10.1, -10.5], "rev-vdW-DF2": [-9.4, -10.0, -10.5, -10.8], "optB88-vdW": [-6.9, -8.1, -8.8, -9.4], "HSE06-D3(BJ)": [-7.7, -8.7, -9.3, -9.8], "ωB97M-V": [-8.0, -9.0, -9.6, -10.0], "spread": [2.5, 1.9, 1.7, 1.4]}}, "reactions": [{"equation": "Si–H* + SiMe₃(NMe₂) → Si–NMe₂* + SiHMe₃", "vibrations": "calculated", "over_its_transition_state_from_the_bound_molecule": {"log10_prefactor_per_second_at_250_C": 10.1, "arrhenius_activation_energy_eV_at_250_C": {"r²SCAN+rVV10": 1.42, "rev-vdW-DF2": 1.48, "optB88-vdW": 1.52, "HSE06-D3(BJ)": 1.45, "ωB97M-V": 1.51}, "log10_rate_constant_per_second": {"r²SCAN+rVV10": [-6.9, -3.7, -1.5, 0.1], "rev-vdW-DF2": [-7.6, -4.2, -1.9, -0.3], "optB88-vdW": [-8.1, -4.6, -2.2, -0.6], "HSE06-D3(BJ)": [-7.3, -3.9, -1.7, -0.1], "ωB97M-V": [-7.9, -4.5, -2.2, -0.5], "spread": [1.2, 0.9, 0.7, 0.7]}}, "log10_reverse_rate_constant_per_second": {"r²SCAN+rVV10": [-9.9, -6.3, -3.8, -2.0], "rev-vdW-DF2": [-10.4, -6.6, -4.1, -2.2], "optB88-vdW": [-11.0, -7.1, -4.4, -2.5], "HSE06-D3(BJ)": [-10.9, -7.0, -4.4, -2.5], "ωB97M-V": [-11.1, -7.2, -4.6, -2.6], "spread": [1.2, 0.9, 0.8, 0.6]}, "desorption_of_its_by_product": {"log10_rate_constant_per_second": {"r²SCAN+rVV10": ["at once", "at once", "at once", "at once"], "rev-vdW-DF2": ["at once", "at once", "at once", "at once"], "optB88-vdW": [11.5, 12.3, 12.9, "at once"], "HSE06-D3(BJ)": [12.0, 12.7, "at once", "at once"], "ωB97M-V": [12.5, "at once", "at once", "at once"]}}, "log10_chance_that_a_colliding_molecule_reacts_before_it_leaves": {"r²SCAN+rVV10": [-20.1, -17.6, -15.9, -14.6], "rev-vdW-DF2": [-21.3, -18.6, -16.7, -15.3], "optB88-vdW": [-19.4, -17.0, -15.4, -14.2], "HSE06-D3(BJ)": [-19.3, -16.9, -15.3, -14.1], "ωB97M-V": [-20.3, -17.8, -16.0, -14.7], "spread": [2.0, 1.7, 1.4, 1.2]}, "log10_rate_per_site_per_second_if_it_were_the_only_reaction": {"r²SCAN+rVV10": [-15.7, -13.3, -11.6, -10.3], "rev-vdW-DF2": [-16.9, -14.3, -12.4, -11.1], "optB88-vdW": [-15.0, -12.7, -11.1, -9.9], "HSE06-D3(BJ)": [-14.9, -12.6, -11.0, -9.9], "ωB97M-V": [-16.0, -13.5, -11.8, -10.5], "spread": [2.0, 1.7, 1.4, 1.2]}}, {"equation": "SiMe₃(NMe₂) → SiMe₃* + NMe₂*, opening one of the face's Si–O bonds", "note": "By r²SCAN+rVV10 at 150 °C its product mostly falls back, so its rate rests on the assumed further step, and would be higher if that is quicker.", "vibrations": "calculated and estimated", "over_its_transition_state_from_the_bound_molecule": {"log10_prefactor_per_second_at_250_C": 10.1, "log10_rate_constant_per_second": {"r²SCAN+rVV10": [-11.6, -7.4, -4.6, -2.6], "rev-vdW-DF2": [-12.2, -7.9, -5.0, -3.0], "optB88-vdW": [-12.4, -8.1, -5.2, -3.1], "HSE06-D3(BJ)": [-12.5, -8.2, -5.3, -3.2], "ωB97M-V": [-11.1, -7.0, -4.3, -2.3], "spread": [1.4, 1.2, 1.0, 0.9]}}, "log10_rate_per_site_per_second_if_it_were_the_only_reaction": {"r²SCAN+rVV10": [-26.8, -24.7, -23.3, -22.3], "rev-vdW-DF2": [-28.5, -26.1, -24.5, -23.3], "optB88-vdW": [-25.6, -23.8, -22.5, -21.6], "HSE06-D3(BJ)": [-25.8, -23.9, -22.6, -21.7], "ωB97M-V": [-25.4, -23.6, -22.3, -21.4], "spread": [3.1, 2.5, 2.2, 1.9]}}, {"equation": "Si–H* + SiMe₃(NMe₂) → Si–SiMe₃* + HNMe₂", "vibrations": "calculated and estimated", "over_its_transition_state_from_the_bound_molecule": {"log10_prefactor_per_second_at_250_C": 10.1, "log10_rate_constant_per_second": {"r²SCAN+rVV10": [-13.8, -9.2, -6.1, -3.9], "rev-vdW-DF2": [-11.6, -7.5, -4.7, -2.6], "optB88-vdW": [-12.3, -8.0, -5.1, -3.0], "HSE06-D3(BJ)": [-13.1, -8.7, -5.7, -3.5], "ωB97M-V": [-13.3, -8.9, -5.8, -3.6], "spread": [2.2, 1.7, 1.4, 1.3]}}, "log10_rate_per_site_per_second_if_it_were_the_only_reaction": {"r²SCAN+rVV10": [-22.6, -18.8, -16.3, -14.4], "rev-vdW-DF2": [-21.0, -17.5, -15.1, -13.4], "optB88-vdW": [-19.2, -16.1, -14.0, -12.4], "HSE06-D3(BJ)": [-20.8, -17.4, -15.0, -13.3], "ωB97M-V": [-21.4, -17.8, -15.4, -13.6], "spread": [3.4, 2.7, 2.3, 2.0]}}]}, "run_times": ["placing of the adsorbate's starts, by geometry alone: 5 s on 4 vCPUs (Intel Xeon).", "relaxations with a learned potential, and not DFT, 2 runs (126 atoms): 1 to 62 s each on one shared H100.", "anneals by molecular dynamics, and relaxations with a learned potential, and not DFT, 4 runs (112 to 126 atoms): 42 to 78 s each on one shared H100.", "search for poses with the learned potential PET-MAD-S 1.6.0 and D3 (126 atoms): 1,324 s on 16 vCPUs (AMD EPYC).", "r²SCAN+rVV10 relaxation, with the learned potential PET-MAD choosing the steps, 16 runs (104 to 126 atoms): 33 to 198 s each on 16 vCPUs (AMD EPYC, Intel Xeon).", "r²SCAN+rVV10 single point, with a search for lower electronic states, 20 runs (104 to 126 atoms): 52 to 250 s each on 16 vCPUs (AMD EPYC, Intel Xeon).", "r²SCAN+rVV10 relaxation of a molecule in the DFT code, with the learned potential PET-MAD choosing the steps, 3 runs (10 to 22 atoms): 29 to 37 s each on 8 vCPUs (AMD EPYC).", "r²SCAN+rVV10 single point of a molecule in the DFT code, with a search for lower electronic states, 3 runs (10 to 22 atoms): 30 to 40 s each on 8 vCPUs (AMD EPYC).", "search for the step's paths with the learned potential PET-MAD and D3(BJ), 3 runs (126 atoms): 2,262 to 3,492 s each on 16 vCPUs (AMD EPYC).", "first guesses at the step's saddles with the learned potential PET-MAD and D3(BJ), 3 runs (126 atoms): 406 to 564 s each on 16 vCPUs (AMD EPYC).", "searches for saddles and their ends with a learned potential, and not DFT, 9 runs (126 atoms): 25 to 259 s each on one shared H100.", "turning groups about their bonds, with no energies, 3 runs: 2 s each on 4 vCPUs (Intel Xeon).", "checks of the proposed structures with the learned potential PET-MAD and D3(BJ), 3 runs (126 atoms): 57 to 176 s each on 8 vCPUs (AMD EPYC, Intel Xeon).", "r²SCAN+rVV10 search for saddles and their ends in the DFT code, with the learned potential PET-MAD choosing the steps, 3 runs (126 atoms): 335 to 1,364 s each on 32 vCPUs (AMD EPYC, Intel Xeon).", "rev-vdW-DF2 single point of a molecule in the DFT code, with a search for lower electronic states, 3 runs (10 to 22 atoms): 17 to 23 s each on 8 vCPUs (AMD EPYC).", "optB88-vdW single point of a molecule in the DFT code, with a search for lower electronic states, 3 runs (10 to 22 atoms): 19 to 22 s each on 8 vCPUs (AMD EPYC).", "HSE06-D3(BJ) single point of a molecule in the DFT code, with a search for lower electronic states (22 atoms): 11 s on one H200.", "ωB97M-V single point of a molecule in the DFT code, with a search for lower electronic states (22 atoms): 17 s on one H200.", "HSE06-D3(BJ) single point of a molecule in the DFT code, with a search for lower electronic states, 2 runs (10 to 14 atoms): 21 to 36 s each on 8 vCPUs (AMD EPYC).", "ωB97M-V single point of a molecule in the DFT code, with a search for lower electronic states, 2 runs (10 to 14 atoms): 45 to 84 s each on 8 vCPUs (AMD EPYC).", "rev-vdW-DF2 single point, with a search for lower electronic states, 2 runs (104 to 126 atoms): 55 to 74 s each on 16 vCPUs (AMD EPYC, Intel Xeon).", "optB88-vdW single point, with a search for lower electronic states, 2 runs (104 to 126 atoms): 55 to 141 s each on 16 vCPUs (AMD EPYC, Intel Xeon).", "HSE06-D3(BJ) single point, with a search for lower electronic states, 2 runs (104 to 126 atoms): 314 to 567 s each on 16 vCPUs (Intel Xeon).", "ωB97M-V single point, with a search for lower electronic states, 2 runs (104 to 126 atoms): 430 to 903 s each on 16 vCPUs (AMD EPYC, Intel Xeon).", "rev-vdW-DF2 single points on 4 structures in the DFT code, with a search for lower electronic states, 2 runs (126 atoms): 237 to 568 s each on 16 vCPUs (AMD EPYC, Intel Xeon).", "optB88-vdW single points on 4 structures in the DFT code, with a search for lower electronic states, 2 runs (126 atoms): 183 to 291 s each on 16 vCPUs (AMD EPYC, Intel Xeon).", "HSE06-D3(BJ) single points on 4 structures in the DFT code, with a search for lower electronic states, 2 runs (126 atoms): 856 to 1,039 s each on 16 vCPUs (AMD EPYC, Intel Xeon).", "ωB97M-V single points on 4 structures in the DFT code, with a search for lower electronic states, 2 runs (126 atoms): 2,275 to 2,411 s each on 16 vCPUs (AMD EPYC).", "rev-vdW-DF2 single points on 3 structures in the DFT code, with a search for lower electronic states (126 atoms): 193 s on 16 vCPUs (AMD EPYC).", "optB88-vdW single points on 3 structures in the DFT code, with a search for lower electronic states (126 atoms): 365 s on 16 vCPUs (AMD EPYC).", "HSE06-D3(BJ) single points on 3 structures in the DFT code, with a search for lower electronic states (126 atoms): 889 s on 16 vCPUs (AMD EPYC).", "ωB97M-V single points on 3 structures in the DFT code, with a search for lower electronic states (126 atoms): 3,817 s on 16 vCPUs (Intel Xeon).", "r²SCAN+rVV10 force constants by finite differences in the DFT code, 8 runs (104 to 126 atoms): 220 to 2,488 s each on 16 vCPUs (AMD EPYC, Intel Xeon).", "r²SCAN+rVV10 force constants by finite differences in the DFT code, 2 runs (14 to 22 atoms): 658 to 930 s each on 8 vCPUs (AMD EPYC, Intel Xeon).", "single points of a molecule or a capped cluster in HSE06-D3(BJ), ωB97M-V, r²SCAN+rVV10, in a triple-zeta basis, in the DFT code, 7 runs (8 to 30 atoms): 5 to 35 s each on 8 vCPUs (AMD EPYC, Intel Xeon).", "CCSD(T) of a molecule or a capped cluster in a triple-zeta basis, with MP2 in a quadruple-zeta one, in the DFT code, 2 runs (8 to 14 atoms): 18 to 49 s each on 8 vCPUs (Intel Xeon).", "CCSD(T) of a molecule or a capped cluster in a triple-zeta basis, with MP2 in a quadruple-zeta one, in the DFT code, 2 runs (16 to 22 atoms): 38 to 114 s each on 16 vCPUs (AMD EPYC).", "CCSD(T) of a molecule or a capped cluster in a triple-zeta basis, with MP2 in a quadruple-zeta one, in the DFT code, 3 runs (30 atoms): 142 to 280 s each on 32 vCPUs (AMD EPYC, Intel Xeon)."]}